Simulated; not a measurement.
{"formula": "Cr3Ni4Rh4", "space_group": "Immm", "property": "electric field gradients and quadrupole couplings", "method": {"name": "r²SCAN", "program": "our DFT code", "known_error": "In our tests on 74 crystals, none a known magnet or with a U, 83 quadrupole couplings lay typically 10% from the measured ones, but small ones can be far off, and in four salts with nearly degenerate d orbitals Fe's Mössbauer splittings were mostly 1.6 to 3 times too large."}, "notes": ["The gradients are for atoms at rest. Vzz is the tensor's principal value of largest size. A coupling is the size of eQVzz/h, for the isotope's tabulated quadrupole moment Q (Stone, IAEA, INDC(NDS)-0833, 2021). A site's number counts its element's sites in the structure's order.", "The remaining notes are on the crystal's structure and ground state.", "r²SCAN puts the magnetic metals Cr, Fe and Co too low in energy beside many of their compounds, so one that has been made can seem unstable, most of all where that element is among its competing phases.", "r²SCAN can give a metal moments that are too large, or that the real one lacks, and can choose the wrong order."], "caution": "Some of these results are doubtful; see the notes after them.", "values": {"sites": {"Cr1": {"Vzz_1e21_V_per_m2": -2.29, "asymmetry": 0.03, "Vzz_axis": "at 43° to its shortest bond (to Rh)", "isotope": "53Cr", "quadrupole_coupling_size_MHz": 8.29, "highest_NQR_line_MHz": 4.15}, "Cr2": {"Vzz_1e21_V_per_m2": -1.41, "asymmetry": 0.35, "isotope": "53Cr", "quadrupole_coupling_size_MHz": 5.12, "highest_NQR_line_MHz": 2.61}, "Ni1": {"Vzz_1e21_V_per_m2": -1.09, "asymmetry": 0.63, "isotope": "61Ni", "quadrupole_coupling_size_MHz": 4.27, "highest_NQR_line_MHz": 2.27}, "Ni2": {"Vzz_1e21_V_per_m2": -1.74, "asymmetry": 0.25, "isotope": "61Ni", "quadrupole_coupling_size_MHz": 6.8, "highest_NQR_line_MHz": 3.43}, "Rh1": {"Vzz_1e21_V_per_m2": 3.7, "asymmetry": 0.67}, "Rh2": {"Vzz_1e21_V_per_m2": 3.2, "asymmetry": 0.87}}}, "structure": {"cell": {"a": 2.649, "b": 3.574, "c": 28.835}, "sites": [["Cr", "2a", 0, 0, 0], ["Cr", "4i", 0, 0, 0.3633], ["Ni", "4i", 0, 0, 0.0934], ["Ni", "4i", 0, 0, 0.2701], ["Rh", "4i", 0, 0, 0.1828], ["Rh", "4i", 0, 0, 0.4522]], "relaxed_in": "r²SCAN", "starting_structure": "a calculated one from the Alexandria database"}, "ground_state": {"method": "r²SCAN", "program": "our DFT code", "energy_above_hull_meV_per_atom": 69, "magnetic_order": "ferrimagnetic", "kind_of_order_is_decided_in_this_method": null}, "notes_on_the_results": {"notes": ["By Löwdin's projections, Cr1's d orbitals hold 4.97 electrons, and dxy + dx²−y² − (dxz + dyz)/2 − dz² is −0.05, with z along the axis of Vzz; Cr2's d orbitals hold 5.04 electrons, and dxy + dx²−y² − (dxz + dyz)/2 − dz² is 0.00, with z along the axis of Vzz. These counts move charge from anions to cations, so they compare only between sites with like neighbours, and to about 0.03 electron. A positive imbalance makes Vzz more positive, but uneven p orbitals, which aren't counted, often outweigh it.", "The gradient at Ni1 and Ni2 is less sure than the known error says. In our repeats of gradients over 0.3 × 10²¹ V/m² that passed our other checks, our DFT code's and VASP's sizes differed by over a quarter at 17 of 48 sites of Ni and 12 of 44 of Ir, against 4% of all others.", "At Ni1, Ni2, Rh1 and Rh2, a coarser mesh of k-points may change the gradient by up to a quarter, or by 0.04 × 10²¹ V/m² where it is small.", "The gradients are those of the magnetic state, whose order, uneven filling of the orbitals or slight distortion can give a site a gradient or an asymmetry that the structure's symmetry forbids. Where it makes a site's atoms differ, the largest is given. Vzz runs from −2.29 to −1.83 at Cr1, from ±1.21 to 1.41 at Cr2, from −1.09 to +0.87 at Ni1, from −1.74 to +1.47 at Ni2, from −3.37 to +3.70 at Rh1 and from +2.34 to +3.20 at Rh2. An NQR line leaves out the hyperfine field of that order, which would split it.", "Where the asymmetry is near 1, Vzz's sign and axis say little."]}, "run_times": {"this_property": ["Our DFT code, r²SCAN single point with electric field gradients, 2 runs (22 atoms, spin-polarised): 8.2 min (360 k-points) and 34 min (784 k-points) on 16 vCPUs (Intel Xeon).", "Our DFT code, r²SCAN single point (22 atoms, 360 k-points, spin-polarised): 10 min on 16 vCPUs (Intel Xeon).", "Together these used 14 vCPU-hours."]}}